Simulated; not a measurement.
{"material": "amorphous AlBO₃ on InGaAs₂", "family": "amorphous insulators on silicon, germanium and other cubic channels", "design": {"channel": "InGaAs2", "host": "Al", "guest": "B", "share": 0.5, "nitrogen": 0}, "what": "one periodic stack of amorphous AlBO₃ and InGaAs₂(001), with two interfaces", "formula": "Al35Ga24In24As40B35O117", "method": "A stack is periodic, with two abrupt interfaces on InGaAs₂(001), and has no native oxide, interlayer, hydrogen or fixed charge. Both of the channel's faces end in Ga and In. The insulator has just enough extra anions to take the electrons of the faces' cut bonds. The channel is an unstrained, ordered cell of eight atoms, and not a random alloy. The insulator was melted and quenched between the faces by the learned potential PET-MAD, with every mass set to 25 u, under restraints that keep the channel whole, its back bonds free of anions, the anions apart and the film unpolarised. Then r²SCAN relaxed it for up to about eight steps at one k-point, with the channel's inner planes held, and lined up the two sides by the potentials at their atoms. The insulator's edges are medians over 6 cells of the glass alone, which PET-MAD quenched and r²SCAN relaxed. They are from PBE0 with 1/ε∞ of exact exchange, in one snapshot of PET-MAD's zero-point and 300 K vibrations. The channel's edges are HSE06's at r²SCAN's lattice, with the valence edge raised as spin–orbit coupling raises r²SCAN's. The code is our DFT code, but for the channel's lattice and spin–orbit shift and the glass's ε∞, which are VASP's.", "check_against_measurements": {"summary": "This method failed its check, against internal photoemission from one group on 12 channels and photoemission from seven groups on silicon. Between channels, a change in the insulator's conduction edge over the channel's valence edge was 0.68 eV off (root mean square), where 0.5 was allowed and predicting no change gives 0.70. A change of insulator was 0.69 eV off for electrons, against 0.64, and 0.87 for holes, against 0.92. Without silica, both were about twice as far off as predicting no change. Against internal photoemission, the conduction edges of insulators other than silica lay 0.5 eV too low on silicon, on average, and 0.5 eV too high on germanium. Barriers for holes were 0.7 eV too high on average, and Al₂O₃'s and HfO₂'s on silicon 0.9 to 2.3 eV too high. Nine of the alloy channels weren't compared, SiGe among them. The channel's gap, which the barrier for electrons subtracts, is unchecked, as are the density, the permittivity and the bonds.", "properties": {}}, "caveats": ["The potential feels no long-range field, and it sets where the ions near the interface end up, and so the interface's dipole. Melting eight pairs again in r²SCAN moved their mean barriers by up to 0.7 eV, and the standard errors leave that out.", "A stack has a gap if r²SCAN gives it over 0.3 eV at its one k-point. The others are averaged in, and the mean is unsound if they are the majority.", "By our own rule, a cell is partly crystallised if its cations' strongest Bragg peak is over half a perfect crystal's. Glassy ones have 0.15 to 0.4 of it, and some lie between.", "The hybrid's gaps of these glasses can miss those of real films by about 2 eV either way. Silica's is 9.9 eV against a measured 8.9 (Afanas'ev and Stesmans, 2000)."], "against_photoemission": "This very pair wasn't compared. In the check's Al₂O₃ on InGaAs₂, the insulator's conduction edge over the channel's valence edge is 0.27 eV below one group's measured value, and the barrier for holes is 1.33 eV above what follows from that group's gap of the insulator. This design may miss by another amount.", "this_stack": {"electron_barrier_ev": 4.557, "hole_barrier_ev": 3.402, "r2scan_gap_at_one_k_point_ev": 1.549}, "mean_of_all_stacks": {"electron_barrier_ev": 4.162, "hole_barrier_ev": 3.797, "percent_with_a_gap": 100.0}, "partly_crystallised": false, "strongest_bragg_peak_of_the_cations": 0.202, "mean_atom_of_the_channel_faces": {"bonds_to_insulator_anions": 2.125, "bonds_to_insulator_cations": 0.125, "bonds_along_the_face": 0.0, "share_with_under_four_bonds": 0.0}, "largest_force_left_ev_angstrom": 0.129, "quench_ps": 13.8, "structure_from_learned_potential": {"lattice_angstrom": [[11.782, 0.0, 0.0], [0.0, 11.782, 0.0], [0.0, 0.0, 33.249]], "sites_fractional": [["Ga", 0.0056, 0.0283, 0.4465], ["In", 0.2207, 0.2468, 0.443], ["Ga", 0.9796, 0.4987, 0.4485], ["In", 0.2938, 0.7823, 0.444], ["Ga", 0.5021, 0.0093, 0.4455], ["In", 0.7613, 0.2683, 0.436], ["Ga", 0.505, 0.496, 0.4232], ["In", 0.7014, 0.7207, 0.4438], ["As", 0.0992, 0.3791, 0.3988], ["As", 0.3771, 0.1285, 0.4024], ["As", 0.1157, 0.879, 0.407], ["As", 0.3837, 0.6384, 0.3928], ["As", 0.6212, 0.3657, 0.3877], ["As", 0.8868, 0.1264, 0.3967], ["As", 0.6108, 0.8788, 0.3985], ["As", 0.8779, 0.6345, 0.4032], ["Ga", 0.0008, 0.2512, 0.3531], ["In", 0.2473, 0.9992, 0.3565], ["Ga", 0.9997, 0.753, 0.3574], ["In", 0.2441, 0.4967, 0.3556], ["Ga", 0.4918, 0.2418, 0.3527], ["In", 0.75, 0.9975, 0.3545], ["Ga", 0.5038, 0.7572, 0.3515], ["In", 0.7592, 0.5085, 0.3531], ["As", 0.1151, 0.125, 0.31], ["As", 0.385, 0.375, 0.31], ["As", 0.1151, 0.625, 0.31], ["As", 0.385, 0.875, 0.31], ["As", 0.6151, 0.125, 0.31], ["As", 0.885, 0.375, 0.31], ["As", 0.6151, 0.625, 0.31], ["As", 0.885, 0.875, 0.31], ["Ga", 0.0, 0.0, 0.2658], ["In", 0.25, 0.25, 0.2658], ["Ga", 0.0, 0.5, 0.2658], ["In", 0.25, 0.75, 0.2658], ["Ga", 0.5, 0.0, 0.2658], ["In", 0.75, 0.25, 0.2658], ["Ga", 0.5, 0.5, 0.2658], ["In", 0.75, 0.75, 0.2658], ["As", 0.1151, 0.375, 0.2215], ["As", 0.385, 0.125, 0.2215], ["As", 0.1151, 0.875, 0.2215], ["As", 0.385, 0.625, 0.2215], ["As", 0.6151, 0.375, 0.2215], ["As", 0.885, 0.125, 0.2215], ["As", 0.6151, 0.875, 0.2215], ["As", 0.885, 0.625, 0.2215], ["Ga", 0.0, 0.25, 0.1772], ["In", 0.25, 0.0, 0.1772], ["Ga", 0.0, 0.75, 0.1772], ["In", 0.25, 0.5, 0.1772], ["Ga", 0.5, 0.25, 0.1772], ["In", 0.75, 0.0, 0.1772], ["Ga", 0.5, 0.75, 0.1772], ["In", 0.75, 0.5, 0.1772], ["As", 0.1151, 0.125, 0.1329], ["As", 0.385, 0.375, 0.1329], ["As", 0.1151, 0.625, 0.1329], ["As", 0.385, 0.875, 0.1329], ["As", 0.6151, 0.125, 0.1329], ["As", 0.885, 0.375, 0.1329], ["As", 0.6151, 0.625, 0.1329], ["As", 0.885, 0.875, 0.1329], ["Ga", 0.0017, 0.0022, 0.0903], ["In", 0.2528, 0.249, 0.0867], ["Ga", 0.0013, 0.4988, 0.0908], ["In", 0.2502, 0.7506, 0.0891], ["Ga", 0.5047, 0.0005, 0.0871], ["In", 0.7456, 0.2505, 0.0866], ["Ga", 0.4976, 0.5008, 0.0866], ["In", 0.7455, 0.7524, 0.0897], ["As", 0.1163, 0.3839, 0.0464], ["As", 0.3922, 0.1261, 0.0407], ["As", 0.1238, 0.8864, 0.0457], ["As", 0.3799, 0.628, 0.0422], ["As", 0.6123, 0.3785, 0.0393], ["As", 0.888, 0.1209, 0.0469], ["As", 0.6207, 0.8743, 0.0426], ["As", 0.8796, 0.6205, 0.0481], ["Ga", 0.9989, 0.2546, 0.0062], ["In", 0.2811, 0.9796, 0.9977], ["Ga", 0.9959, 0.7542, 0.0128], ["In", 0.23, 0.5182, 0.9985], ["Ga", 0.4821, 0.2702, 0.9941], ["In", 0.7736, 0.9877, 0.0001], ["Ga", 0.4965, 0.7549, 0.0004], ["In", 0.7705, 0.4862, 0.9991], ["B", 0.8226, 0.3455, 0.5887], ["O", 0.7653, 0.0861, 0.5353], ["B", 0.3204, 0.3777, 0.9413], ["B", 0.6116, 0.8373, 0.6721], ["B", 0.4079, 0.1213, 0.8187], ["Al", 0.3333, 0.6977, 0.7522], ["Al", 0.2338, 0.5409, 0.8897], ["O", 0.1442, 0.2121, 0.7798], ["O", 0.6329, 0.1773, 0.6548], ["Al", 0.7003, 0.8365, 0.5449], ["O", 0.7373, 0.0873, 0.7485], ["O", 0.2907, 0.7302, 0.6954], ["O", 0.583, 0.0278, 0.6087], ["O", 0.6073, 0.5671, 0.4593], ["B", 0.9976, 0.829, 0.6706], ["O", 0.1439, 0.9896, 0.8823], ["O", 0.3643, 0.3667, 0.9801], ["O", 0.9136, 0.5565, 0.6213], ["O", 0.539, 0.3918, 0.8722], ["O", 0.8297, 0.8849, 0.5633], ["B", 0.153, 0.7647, 0.8078], ["O", 0.9902, 0.5122, 0.8131], ["Al", 0.3794, 0.8331, 0.6711], ["B", 0.4463, 0.1368, 0.7467], ["Al", 0.6539, 0.171, 0.5161], ["O", 0.4325, 0.1635, 0.8551], ["O", 0.5964, 0.9486, 0.762], ["O", 0.3256, 0.0429, 0.8129], ["Al", 0.0702, 0.9483, 0.8402], ["O", 0.6711, 0.4991, 0.5371], ["O", 0.5776, 0.6665, 0.9644], ["B", 0.0863, 0.4376, 0.8247], ["B", 0.6977, 0.9954, 0.7716], ["O", 0.2266, 0.2314, 0.6369], ["Al", 0.5517, 0.5492, 0.5086], ["Al", 0.5903, 0.2764, 0.6933], ["O", 0.8427, 0.497, 0.7594], ["O", 0.0269, 0.3181, 0.8344], ["O", 0.6448, 0.7871, 0.6379], ["Al", 0.2708, 0.2321, 0.5875], ["O", 0.4866, 0.3611, 0.6705], ["O", 0.6466, 0.7976, 0.4967], ["Al", 0.5033, 0.5417, 0.8609], ["Al", 0.5426, 0.0551, 0.6691], ["Al", 0.0914, 0.1623, 0.5243], ["O", 0.3552, 0.5523, 0.7467], ["Al", 0.473, 0.2579, 0.891], ["B", 0.3677, 0.8427, 0.5868], ["O", 0.5287, 0.0164, 0.928], ["O", 0.5765, 0.1019, 0.4796], ["O", 0.7896, 0.5264, 0.6785], ["O", 0.3512, 0.7854, 0.6208], ["B", 0.2391, 0.969, 0.9045], ["O", 0.9846, 0.0629, 0.8224], ["O", 0.896, 0.052, 0.708], ["O", 0.0486, 0.7222, 0.6667], ["O", 0.0916, 0.313, 0.5178], ["Al", 0.007, 0.196, 0.802], ["O", 0.9626, 0.1012, 0.5469], ["O", 0.0609, 0.194, 0.889], ["Al", 0.0201, 0.6556, 0.6192], ["B", 0.4513, 0.4065, 0.637], ["O", 0.2231, 0.027, 0.9414], ["O", 0.4234, 0.8872, 0.4715], ["O", 0.9884, 0.382, 0.9019], ["O", 0.8117, 0.2367, 0.9177], ["O", 0.9143, 0.1891, 0.7609], ["O", 0.5265, 0.213, 0.9425], ["O", 0.1151, 0.1619, 0.69], ["O", 0.0787, 0.7319, 0.8366], ["B", 0.5162, 0.2736, 0.582], ["O", 0.1467, 0.022, 0.7437], ["Al", 0.4499, 0.8938, 0.9235], ["O", 0.7831, 0.0849, 0.8723], ["Al", 0.2411, 0.4748, 0.7364], ["B", 0.6524, 0.3594, 0.8673], ["O", 0.1562, 0.4701, 0.8539], ["O", 0.212, 0.6987, 0.7832], ["O", 0.4006, 0.8585, 0.9742], ["O", 0.4575, 0.4346, 0.5142], ["O", 0.1111, 0.12, 0.4731], ["O", 0.7074, 0.2967, 0.4952], ["O", 0.9361, 0.8857, 0.856], ["B", 0.9472, 0.6351, 0.5207], ["O", 0.1503, 0.5265, 0.7018], ["O", 0.3925, 0.4071, 0.4469], ["O", 0.8637, 0.374, 0.5535], ["O", 0.7383, 0.4318, 0.862], ["O", 0.3713, 0.5716, 0.8779], ["O", 0.525, 0.7985, 0.6961], ["B", 0.0916, 0.701, 0.9376], ["B", 0.5183, 0.9708, 0.5819], ["O", 0.646, 0.7219, 0.5718], ["O", 0.2276, 0.3782, 0.5675], ["O", 0.3111, 0.5937, 0.5558], ["Al", 0.6429, 0.4845, 0.5895], ["O", 0.3273, 0.9059, 0.8953], ["B", 0.8287, 0.5103, 0.6423], ["O", 0.6133, 0.2195, 0.5668], ["O", 0.3631, 0.7971, 0.5477], ["O", 0.8747, 0.7137, 0.5359], ["O", 0.1593, 0.5944, 0.6212], ["O", 0.8546, 0.6563, 0.8773], ["O", 0.8972, 0.0088, 0.4864], ["B", 0.1427, 0.6324, 0.495], ["O", 0.8168, 0.0432, 0.6249], ["O", 0.0952, 0.6746, 0.9779], ["B", 0.1283, 0.1877, 0.6488], ["O", 0.4876, 0.7095, 0.7712], ["B", 0.0279, 0.2979, 0.8787], ["O", 0.3591, 0.465, 0.6286], ["O", 0.765, 0.4247, 0.6145], ["Al", 0.1814, 0.6442, 0.6745], ["Al", 0.7572, 0.5569, 0.8909], ["O", 0.8984, 0.8466, 0.9789], ["Al", 0.0485, 0.0303, 0.7049], ["O", 0.422, 0.9734, 0.6699], ["B", 0.1951, 0.3487, 0.5285], ["Al", 0.4946, 0.8196, 0.5127], ["B", 0.382, 0.399, 0.4873], ["O", 0.12, 0.5686, 0.4625], ["O", 0.4057, 0.954, 0.5873], ["Al", 0.6951, 0.1358, 0.6087], ["B", 0.3412, 0.6785, 0.5314], ["O", 0.086, 0.1784, 0.9727], ["O", 0.5176, 0.1539, 0.714], ["O", 0.7655, 0.9539, 0.8004], ["O", 0.3477, 0.3189, 0.9091], ["B", 0.5725, 0.6881, 0.9236], ["O", 0.6591, 0.2427, 0.8717], ["O", 0.2788, 0.3421, 0.4978], ["B", 0.6286, 0.6985, 0.6111], ["O", 0.534, 0.784, 0.9077], ["O", 0.1478, 0.6515, 0.9087], ["O", 0.1514, 0.4194, 0.7843], ["O", 0.1634, 0.8857, 0.8044], ["B", 0.5578, 0.6109, 0.7765], ["Al", 0.2614, 0.5133, 0.5941], ["O", 0.0164, 0.7909, 0.9238], ["O", 0.2409, 0.4658, 0.9386], ["Al", 0.9659, 0.744, 0.8698], ["O", 0.341, 0.0931, 0.7376], ["O", 0.82, 0.2355, 0.6023], ["O", 0.5323, 0.3816, 0.5999], ["O", 0.79, 0.4899, 0.9374], ["O", 0.9853, 0.7759, 0.5915], ["O", 0.6023, 0.5914, 0.6216], ["O", 0.9753, 0.9911, 0.9377], ["B", 0.8474, 0.1151, 0.7414], ["Al", 0.7234, 0.4892, 0.7249], ["Al", 0.0832, 0.0977, 0.9287], ["O", 0.6112, 0.6034, 0.8963], ["Al", 0.2129, 0.1609, 0.7314], ["O", 0.8704, 0.3882, 0.4602], ["B", 0.1824, 0.3172, 0.7707], ["O", 0.4167, 0.2245, 0.5827], ["B", 0.9022, 0.7952, 0.5652], ["Al", 0.85, 0.9984, 0.8391], ["O", 0.6832, 0.3508, 0.7206], ["B", 0.5783, 0.1013, 0.9474], ["O", 0.6297, 0.585, 0.7463], ["Al", 0.2681, 0.9667, 0.7726], ["O", 0.4731, 0.162, 0.7851], ["O", 0.0401, 0.1595, 0.625], ["B", 0.8713, 0.0594, 0.5217], ["O", 0.6617, 0.9445, 0.6803], ["B", 0.9148, 0.5038, 0.7863], ["B", 0.7561, 0.1861, 0.8877], ["O", 0.9011, 0.5479, 0.5], ["O", 0.5678, 0.921, 0.5479], ["O", 0.8932, 0.3545, 0.9854], ["O", 0.0632, 0.6525, 0.5247], ["B", 0.9629, 0.8831, 0.9462], ["O", 0.4559, 0.6683, 0.5103], ["O", 0.883, 0.8384, 0.6724], ["O", 0.2061, 0.1432, 0.5542], ["O", 0.2487, 0.6909, 0.4974], ["Al", 0.7998, 0.4218, 0.509], ["Al", 0.8116, 0.9666, 0.6706], ["O", 0.0667, 0.9207, 0.6722], ["Al", 0.8729, 0.362, 0.9326], ["O", 0.3588, 0.8618, 0.7516], ["Al", 0.5076, 0.8421, 0.7493], ["Al", 0.9227, 0.1232, 0.5995], ["O", 0.2502, 0.3172, 0.7368], ["O", 0.5534, 0.5603, 0.8129], ["O", 0.6674, 0.0992, 0.9726]]}, "structure_after_r2scan": {"lattice_angstrom": [[11.782, 0.0, 0.0], [0.0, 11.782, 0.0], [0.0, 0.0, 33.249]], "sites_fractional": [["Ga", 0.0092, 0.0295, 0.4468], ["In", 0.225, 0.2482, 0.4434], ["Ga", 0.9795, 0.4998, 0.4493], ["In", 0.2935, 0.7799, 0.4451], ["Ga", 0.5027, 0.0059, 0.4465], ["In", 0.7602, 0.2668, 0.4358], ["Ga", 0.5049, 0.4957, 0.4239], ["In", 0.702, 0.7192, 0.4437], ["As", 0.1003, 0.3787, 0.3998], ["As", 0.379, 0.1282, 0.4033], ["As", 0.1169, 0.8777, 0.4077], ["As", 0.3842, 0.6383, 0.3936], ["As", 0.6202, 0.3653, 0.388], ["As", 0.8885, 0.1265, 0.3972], ["As", 0.6107, 0.8779, 0.3987], ["As", 0.8789, 0.6359, 0.4038], ["Ga", 0.0017, 0.252, 0.3534], ["In", 0.2478, 0.9992, 0.3571], ["Ga", 0.0001, 0.7532, 0.3575], ["In", 0.2443, 0.4967, 0.3562], ["Ga", 0.4913, 0.2415, 0.3527], ["In", 0.7505, 0.9977, 0.355], ["Ga", 0.5036, 0.7567, 0.3518], ["In", 0.7593, 0.5086, 0.3537], ["As", 0.1151, 0.125, 0.31], ["As", 0.385, 0.375, 0.31], ["As", 0.1151, 0.625, 0.31], ["As", 0.385, 0.875, 0.31], ["As", 0.6151, 0.125, 0.31], ["As", 0.885, 0.375, 0.31], ["As", 0.6151, 0.625, 0.31], ["As", 0.885, 0.875, 0.31], ["Ga", 0.0, 0.0, 0.2658], ["In", 0.25, 0.25, 0.2658], ["Ga", 0.0, 0.5, 0.2658], ["In", 0.25, 0.75, 0.2658], ["Ga", 0.5, 0.0, 0.2658], ["In", 0.75, 0.25, 0.2658], ["Ga", 0.5, 0.5, 0.2658], ["In", 0.75, 0.75, 0.2658], ["As", 0.1151, 0.375, 0.2215], ["As", 0.385, 0.125, 0.2215], ["As", 0.1151, 0.875, 0.2215], ["As", 0.385, 0.625, 0.2215], ["As", 0.6151, 0.375, 0.2215], ["As", 0.885, 0.125, 0.2215], ["As", 0.6151, 0.875, 0.2215], ["As", 0.885, 0.625, 0.2215], ["Ga", 0.0, 0.25, 0.1772], ["In", 0.25, 0.0, 0.1772], ["Ga", 0.0, 0.75, 0.1772], ["In", 0.25, 0.5, 0.1772], ["Ga", 0.5, 0.25, 0.1772], ["In", 0.75, 0.0, 0.1772], ["Ga", 0.5, 0.75, 0.1772], ["In", 0.75, 0.5, 0.1772], ["As", 0.1151, 0.125, 0.1329], ["As", 0.385, 0.375, 0.1329], ["As", 0.1151, 0.625, 0.1329], ["As", 0.385, 0.875, 0.1329], ["As", 0.6151, 0.125, 0.1329], ["As", 0.885, 0.375, 0.1329], ["As", 0.6151, 0.625, 0.1329], ["As", 0.885, 0.875, 0.1329], ["Ga", 0.0039, 0.9988, 0.0902], ["In", 0.2553, 0.2461, 0.0868], ["Ga", 0.0039, 0.4955, 0.0908], ["In", 0.2529, 0.7479, 0.0888], ["Ga", 0.5071, 0.9974, 0.0869], ["In", 0.7478, 0.2477, 0.0866], ["Ga", 0.5001, 0.4982, 0.0867], ["In", 0.7487, 0.7491, 0.0894], ["As", 0.1176, 0.3782, 0.0463], ["As", 0.3934, 0.1214, 0.0408], ["As", 0.125, 0.8821, 0.0452], ["As", 0.3831, 0.6238, 0.0423], ["As", 0.6136, 0.3742, 0.0395], ["As", 0.8896, 0.117, 0.0473], ["As", 0.6236, 0.8712, 0.0424], ["As", 0.881, 0.6132, 0.048], ["Ga", 0.0029, 0.2462, 0.006], ["In", 0.2821, 0.9747, 0.9972], ["Ga", 0.0004, 0.7446, 0.0136], ["In", 0.2329, 0.5124, 0.9995], ["Ga", 0.4829, 0.2644, 0.9948], ["In", 0.7782, 0.9832, 0.9999], ["Ga", 0.5002, 0.7499, 0.0004], ["In", 0.7738, 0.4769, 0.9988], ["B", 0.8273, 0.3394, 0.5888], ["O", 0.7703, 0.0809, 0.5363], ["B", 0.3216, 0.3713, 0.9425], ["B", 0.6179, 0.8308, 0.6722], ["B", 0.4151, 0.1121, 0.8196], ["Al", 0.3408, 0.6856, 0.753], ["Al", 0.2337, 0.5301, 0.8899], ["O", 0.1505, 0.1985, 0.7803], ["O", 0.6404, 0.1702, 0.6561], ["Al", 0.7039, 0.833, 0.5451], ["O", 0.7428, 0.0774, 0.7487], ["O", 0.2977, 0.7191, 0.6967], ["O", 0.589, 0.0227, 0.6097], ["O", 0.6086, 0.5657, 0.4598], ["B", 0.0022, 0.8223, 0.6708], ["O", 0.1433, 0.9678, 0.8826], ["O", 0.3655, 0.362, 0.9814], ["O", 0.9225, 0.5498, 0.6217], ["O", 0.5403, 0.3836, 0.8737], ["O", 0.8352, 0.8763, 0.5636], ["B", 0.1649, 0.7605, 0.8075], ["O", 0.9942, 0.5, 0.8154], ["Al", 0.3868, 0.8237, 0.6727], ["B", 0.4545, 0.1295, 0.7479], ["Al", 0.6584, 0.1652, 0.5169], ["O", 0.435, 0.1566, 0.856], ["O", 0.6004, 0.9402, 0.7624], ["O", 0.3363, 0.0311, 0.8132], ["Al", 0.0718, 0.919, 0.8405], ["O", 0.6748, 0.494, 0.5374], ["O", 0.5816, 0.658, 0.9654], ["B", 0.0901, 0.4222, 0.8254], ["B", 0.7035, 0.9846, 0.7714], ["O", 0.2342, 0.2252, 0.6379], ["Al", 0.5555, 0.5466, 0.5093], ["Al", 0.5994, 0.2695, 0.6944], ["O", 0.8561, 0.492, 0.7583], ["O", 0.0319, 0.3034, 0.835], ["O", 0.6488, 0.7835, 0.6371], ["Al", 0.2768, 0.2278, 0.5882], ["O", 0.4959, 0.3547, 0.6716], ["O", 0.6494, 0.7965, 0.4969], ["Al", 0.5041, 0.533, 0.8622], ["Al", 0.5501, 0.0481, 0.6706], ["Al", 0.0954, 0.161, 0.525], ["O", 0.3592, 0.5394, 0.7484], ["Al", 0.4733, 0.2508, 0.892], ["B", 0.3729, 0.8379, 0.5884], ["O", 0.5362, 0.0086, 0.9292], ["O", 0.5779, 0.0962, 0.4811], ["O", 0.795, 0.522, 0.6783], ["O", 0.3579, 0.7795, 0.6223], ["B", 0.2407, 0.9558, 0.904], ["O", 0.9931, 0.0396, 0.8217], ["O", 0.9027, 0.0432, 0.7089], ["O", 0.055, 0.7156, 0.6685], ["O", 0.0939, 0.312, 0.5202], ["Al", 0.0155, 0.1757, 0.8039], ["O", 0.9676, 0.0981, 0.5477], ["O", 0.0624, 0.1778, 0.8889], ["Al", 0.0283, 0.6499, 0.6206], ["B", 0.4598, 0.4006, 0.6382], ["O", 0.2243, 0.0172, 0.9404], ["O", 0.4242, 0.8839, 0.4724], ["O", 0.9929, 0.3669, 0.9026], ["O", 0.8126, 0.2251, 0.918], ["O", 0.9203, 0.1756, 0.7634], ["O", 0.5266, 0.2056, 0.9435], ["O", 0.1211, 0.1545, 0.6903], ["O", 0.0849, 0.7437, 0.8377], ["B", 0.5223, 0.2682, 0.583], ["O", 0.1565, 0.012, 0.7426], ["Al", 0.4549, 0.8879, 0.924], ["O", 0.7902, 0.0801, 0.8693], ["Al", 0.2429, 0.4646, 0.7385], ["B", 0.6532, 0.3495, 0.8677], ["O", 0.162, 0.4547, 0.8541], ["O", 0.2209, 0.6855, 0.7858], ["O", 0.4042, 0.8542, 0.9747], ["O", 0.4607, 0.4326, 0.5149], ["O", 0.1138, 0.1223, 0.4734], ["O", 0.7107, 0.2908, 0.4957], ["O", 0.931, 0.8709, 0.8591], ["B", 0.9552, 0.6243, 0.5242], ["O", 0.1523, 0.5197, 0.7046], ["O", 0.3926, 0.4062, 0.4478], ["O", 0.8654, 0.3642, 0.553], ["O", 0.7394, 0.4212, 0.862], ["O", 0.3717, 0.564, 0.8792], ["O", 0.5338, 0.7883, 0.6965], ["B", 0.0906, 0.6884, 0.938], ["B", 0.5229, 0.9665, 0.5831], ["O", 0.649, 0.7172, 0.5712], ["O", 0.2328, 0.375, 0.5693], ["O", 0.3166, 0.5905, 0.5576], ["Al", 0.6484, 0.4791, 0.5899], ["O", 0.3328, 0.8969, 0.8956], ["B", 0.8358, 0.5055, 0.6423], ["O", 0.6189, 0.2136, 0.5679], ["O", 0.3668, 0.7942, 0.5491], ["O", 0.8813, 0.7008, 0.5395], ["O", 0.1668, 0.5878, 0.6235], ["O", 0.8618, 0.6397, 0.878], ["O", 0.9019, 0.0073, 0.487], ["B", 0.1463, 0.6298, 0.4969], ["O", 0.8236, 0.0373, 0.6257], ["O", 0.1015, 0.6652, 0.9783], ["B", 0.1347, 0.1821, 0.6493], ["O", 0.4946, 0.6978, 0.7712], ["B", 0.031, 0.2829, 0.8791], ["O", 0.3677, 0.4598, 0.6299], ["O", 0.7718, 0.4209, 0.6143], ["Al", 0.1861, 0.6353, 0.6766], ["Al", 0.7592, 0.5451, 0.8908], ["O", 0.8991, 0.8351, 0.9803], ["Al", 0.0552, 0.0221, 0.7051], ["O", 0.4314, 0.9638, 0.6715], ["B", 0.1978, 0.3473, 0.5304], ["Al", 0.4977, 0.8174, 0.5132], ["B", 0.3835, 0.3983, 0.4884], ["O", 0.1192, 0.5749, 0.4629], ["O", 0.4107, 0.9496, 0.5892], ["Al", 0.7013, 0.13, 0.6097], ["B", 0.3456, 0.6756, 0.533], ["O", 0.0892, 0.1662, 0.9732], ["O", 0.5256, 0.1479, 0.7153], ["O", 0.7722, 0.9402, 0.7995], ["O", 0.3482, 0.3105, 0.9107], ["B", 0.5763, 0.6796, 0.9245], ["O", 0.66, 0.2331, 0.8722], ["O", 0.2799, 0.3426, 0.499], ["B", 0.6325, 0.6941, 0.6106], ["O", 0.5384, 0.7764, 0.909], ["O", 0.1352, 0.6351, 0.907], ["O", 0.151, 0.4061, 0.7846], ["O", 0.1754, 0.8783, 0.8025], ["B", 0.5643, 0.599, 0.7777], ["Al", 0.2693, 0.5091, 0.5959], ["O", 0.0181, 0.7811, 0.9255], ["O", 0.2428, 0.4601, 0.9396], ["Al", 0.9704, 0.7311, 0.8719], ["O", 0.3494, 0.0858, 0.7383], ["O", 0.8256, 0.2304, 0.6036], ["O", 0.5393, 0.3758, 0.601], ["O", 0.7921, 0.4773, 0.9372], ["O", 0.9907, 0.7717, 0.5941], ["O", 0.6078, 0.5869, 0.6216], ["O", 0.9742, 0.9809, 0.9399], ["B", 0.8537, 0.1047, 0.7426], ["Al", 0.7333, 0.4812, 0.725], ["Al", 0.0834, 0.0843, 0.9291], ["O", 0.6138, 0.5948, 0.8971], ["Al", 0.2202, 0.1515, 0.7314], ["O", 0.8649, 0.3921, 0.4588], ["B", 0.1852, 0.3044, 0.7711], ["O", 0.4224, 0.22, 0.5836], ["B", 0.9074, 0.7867, 0.5674], ["Al", 0.8548, 0.9846, 0.8388], ["O", 0.6963, 0.342, 0.7206], ["B", 0.5814, 0.0959, 0.9488], ["O", 0.6384, 0.572, 0.7482], ["Al", 0.2783, 0.959, 0.7722], ["O", 0.4812, 0.1543, 0.7863], ["O", 0.0465, 0.1573, 0.6251], ["B", 0.8767, 0.0567, 0.5224], ["O", 0.6687, 0.9369, 0.681], ["B", 0.9233, 0.4949, 0.7867], ["B", 0.7594, 0.1772, 0.8867], ["O", 0.9108, 0.5382, 0.5026], ["O", 0.5715, 0.9169, 0.549], ["O", 0.8958, 0.345, 0.9855], ["O", 0.0714, 0.6416, 0.5286], ["B", 0.9632, 0.8723, 0.9477], ["O", 0.4595, 0.6657, 0.5115], ["O", 0.8875, 0.8301, 0.6731], ["O", 0.2118, 0.1423, 0.5541], ["O", 0.2521, 0.6883, 0.499], ["Al", 0.802, 0.4167, 0.5091], ["Al", 0.8185, 0.9596, 0.6712], ["O", 0.0701, 0.9152, 0.6711], ["Al", 0.8752, 0.3496, 0.9326], ["O", 0.3664, 0.8508, 0.7515], ["Al", 0.515, 0.8314, 0.7498], ["Al", 0.9287, 0.1186, 0.6005], ["O", 0.2544, 0.3075, 0.7376], ["O", 0.5561, 0.5505, 0.8143], ["O", 0.6691, 0.0971, 0.9746]]}, "definitions": "The barrier for holes is the channel's valence edge less the insulator's, and that for electrons is the insulator's conduction edge less the channel's. By our own rule, the glass's valence edge passes over one filled level for every 20 anions, which in oxides usually puts it 0.2 to 0.7 eV under the highest, and with nitrogen can put it further. Its conduction edge passes over up to as many empty levels that are spread over fewer than ten atoms.", "run_times": ["r²SCAN and HSE06 on the channel's crystal in our DFT code (8 atoms): 279 s on 16 vCPUs (AMD EPYC).", "melt, quench and vibrations of the glass with PET-MAD, 6 runs (130 atoms): 977 to 2,703 s each on 4 vCPUs (AMD EPYC, Intel Xeon).", "r²SCAN relaxation of the glass in our DFT code, 6 runs (130 atoms): 220 to 573 s each on 16 vCPUs (AMD EPYC, Intel Xeon).", "levels of the glass in our DFT code, once with HSE06 and twice with dielectric-dependent PBE0, 6 runs (130 atoms): 246 to 554 s each on 16 vCPUs (AMD EPYC, Intel Xeon).", "melt and quench of the insulator on the channel with PET-MAD, 10 runs (275 atoms): 902 to 1,653 s each on 16 vCPUs (AMD EPYC, Intel Xeon).", "r²SCAN relaxation of the stack in our DFT code, 10 runs (275 atoms): 171 to 714 s each on 16 vCPUs (AMD EPYC, Intel Xeon)."]}